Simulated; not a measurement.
{"formula": "AcCrO4Br", "space_group": "C2/m", "property": "orbital make-up of the electronic states", "method": {"name": "r²SCAN, with Löwdin's projections of the states", "program": "our DFT code", "known_error": "In our tests on 61 crystals, our DFT code and VASP agreed within 0.05 eV on a centre and 1 point on a share nine times in ten, but another choice of orbitals often changes a share by 10 to 60% of itself, and typically moves a centre by 0.1 eV, or by 0.3 for an early metal's d and 0.7 for a metal's p."}, "notes": ["Our DFT code projects the states on free atoms' orbitals, made orthogonal by Löwdin's method, and our own script averages over energy, so counts and shares are approximate.", "A shell's centre is the mean energy of the middle 80% of its filled states, over all its element's atoms, and its marks are the means around their 10% and 90% points. Its count includes its share of the bonds, so a formally empty shell has one too.", "What a shell has below the lowest energy that is counted, as in the 2s bands of N, O and F, is left out, so its count can be short.", "Energies are from the valence-band top, and states are counted down to −12 eV. A shell may have gaps between its marks, so its centre is a mean and needn't be a level. Weight in a distant band can pull a mark far out, and the centre too.", "The shares of the highest filled and the lowest empty state are means over any states that are degenerate with them. Those within 0.3 eV can differ, since a flatter band nearby can outweigh that state.", "The rest of the states lies in shells that aren't named, such as most elements' outer s, or in no orbital, as between the atoms. Most metals' empty p shells aren't projected on, so their neighbours' counts and shares take in part of that weight.", "The d shell of Ac is wide enough to take in part of the neighbours' states, so its weight in the filled states can be too high.", "The f shell of Ac is empty in the free atom, so its count is mixed in from other states, and its weight in the filled states depends much on the projection.", "These states are calculated without spin–orbit coupling, which would split Br 4p.", "The remaining notes are on the crystal's structure and ground state.", "The gap in r²SCAN is typically 20 to 30% too narrow, by our tests."], "values": {"filled_shells": {"Cr 3d": {"electrons_per_atom": 3.8, "centre_eV": -5.27, "lower_mark_eV": -5.7, "upper_mark_eV": -4.6}, "Ac 6d": {"electrons_per_atom": 1.0, "centre_eV": -3.57, "lower_mark_eV": -5.6, "upper_mark_eV": -1.1}, "Ac 5f": {"electrons_per_atom": 0.4, "centre_eV": -2.93, "lower_mark_eV": -5.3, "upper_mark_eV": -0.9}, "Br 4p": {"electrons_per_atom": 5.3, "centre_eV": -1.14, "lower_mark_eV": -2.1, "upper_mark_eV": -0.4}, "O 2p": {"electrons_per_atom": 4.6, "centre_eV": -3.7, "lower_mark_eV": -5.5, "upper_mark_eV": -2.1}}, "shares_within_0.3_eV_of_the_valence_band_top_percent": {"Br 4p": 91, "Ac 6d": 3, "Ac 5f": 2, "O 2p": 1, "the rest": 2}, "shares_within_0.3_eV_of_the_conduction_band_bottom_percent": {"Cr 3d": 53, "O 2p": 36, "Ac 6d": 4, "Ac 5f": 2, "Br 4p": 1, "the rest": 4}, "shares_of_the_highest_filled_state_percent": {"Br 4p": 93, "Ac 6d": 2, "Ac 5f": 2, "O 2p": 1, "the rest": 2}, "shares_of_the_lowest_empty_state_percent": {"Cr 3d": 54, "O 2p": 33, "Ac 6d": 7, "Br 4p": 1, "Ac 5f": 1, "the rest": 5}}, "structure": {"cell": {"a": 10.743, "b": 7.556, "c": 7.072, "beta": 103.22}, "sites": [["Cr", "4i", 0.135, 0, 0.256], ["Ac", "4i", 0.2637, 0, 0.8557], ["Br", "4i", 0.471, 0, 0.2458], ["O", "4i", 0.0178, 0, 0.7632], ["O", "4i", 0.2076, 0, 0.4838], ["O", "8j", 0.1776, 0.1724, 0.1383]], "relaxed_in": "r²SCAN", "starting_structure": "a calculated one from the Alexandria database"}, "ground_state": {"method": "r²SCAN", "program": "our DFT code", "energy_above_hull_meV_per_atom": 0, "magnetic_order": "none"}, "run_times": {"this_property": ["Our DFT code, r²SCAN single point with density of states (14 atoms, 4×4×4 k-mesh, 648-point k-mesh for the density of states): 41 s on 16 vCPUs (Intel Xeon)."]}}